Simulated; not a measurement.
{"formula": "Sr2Au6Sn", "space_group": "Fm-3m", "property": "band gap", "method": {"name": "HSE06, without phonons or spin–orbit coupling", "program": "dft", "known_error": "In our tests HSE06 closed several narrow gaps, of up to 0.3 eV, and an optical one of 0.75 eV. A zero can also be false where the real crystal has a lower symmetry."}, "structure": {"cell": {"a": 9.5}, "sites": [["Sr", "8c", 0.25, 0.25, 0.25], ["Au", "24e", 0.2856, 0, 0], ["Sn", "4a", 0, 0, 0]], "relaxed_in": "r²SCAN", "starting_structure": "a calculated one from the Alexandria database"}, "values": {"band_gap_eV": 0.0, "band_gap_with_spin_orbit_eV": null}, "ground_state": {"method": "r²SCAN", "program": "dft", "energy_above_hull_meV_per_atom": 38, "band_gap_eV": 0.0, "band_gap_with_spin_orbit_eV": 0.0, "magnetic_order": "none"}, "notes_on_the_results": {"notes": ["HSE06 with spin–orbit coupling wasn't run, since so plain a metal would have no gap with it either."]}, "run_times": {"this_property": ["HSE06 single point with band energies (9 atoms, 4×4×4 k-mesh, bands at 4 k-points): 30 s on 16 vCPUs (Intel Xeon)."]}}